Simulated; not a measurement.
{"formula": "Hf5In4Al", "space_group": "P4/mmm", "property": "plasma frequency and Fermi velocity", "method": {"name": "r²SCAN", "program": "The DFT code and BoltzTraP2 26.3.1", "known_error": "In our tests on 28 metals, its plasma frequencies missed the measured ones by 13% in the median and were mostly too high, most of all in the magnets Fe and FeSn, at 1.7 and 2.6 times the measured."}, "notes": ["BoltzTraP2 interpolated the bands from 264 irreducible k-points. The sums over the Fermi surface are at 300 K, without spin–orbit coupling. The plasma frequency is Drude's, unscreened. All electrons are taken to have one mean free path λ, which isn't calculated. Correlations that make electrons heavier are left out."], "values": {"plasma_frequency_eV": 4.78, "rms_fermi_velocity_1e5_m_per_s": 5.8, "resistivity_times_mean_free_path_1e-16_ohm_m2": 13.1, "lowest_plasma_frequency_eV": 2.58, "highest_plasma_frequency_eV": 5.56, "resistivity_times_mean_free_path_along_best_axis_1e-16_ohm_m2": 9.61, "resistivity_times_mean_free_path_along_worst_axis_1e-16_ohm_m2": 49.9}, "structure": {"cell": {"a": 3.079, "c": 21.94}, "sites": [["Hf", "1a", 0, 0, 0], ["Hf", "2g", 0, 0, 0.2031], ["Hf", "2g", 0, 0, 0.4104], ["In", "2h", 0.5, 0.5, 0.1018], ["In", "2h", 0.5, 0.5, 0.3058], ["Al", "1d", 0.5, 0.5, 0.5]], "relaxed_in": "r²SCAN", "starting_structure": "a calculated one from the Alexandria database"}, "ground_state": {"method": "r²SCAN", "program": "dft", "energy_above_hull_meV_per_atom": 14, "magnetic_order": "none"}, "notes_on_the_results": {"notes": ["The plasma frequency is 5.56 eV in the ab plane and 2.58 along c, with a root mean square of 4.78. On their own k-mesh, these sums have 0.54 states per eV and atom at the Fermi level.", "The resistivity times λ is 9.61 × 10⁻¹⁶ Ω m² in the ab plane and 49.9 along c, with a harmonic mean of 13.1."]}, "run_times": {"this_property": ["r²SCAN single point with band energies (10 atoms, 242 k-points, bands at 63 k-points): 24 s on 4 vCPUs (AMD EPYC).", "r²SCAN single point with band energies, 4 runs (10 atoms, 242 k-points): from 14 s (bands at 264 k-points) to 27 s (bands at 320 k-points) on 16 vCPUs (AMD EPYC), summing to 81 s.", "BoltzTraP2, band interpolation and Boltzmann transport, 3 runs (10 atoms, 8 bands): from 6 s (63 irreducible k-points) to 9 s (264 irreducible k-points) on 4 vCPUs (AMD EPYC), summing to 22 s.", "Together these used 25 vCPU-minutes."]}}